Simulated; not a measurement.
{"formula": "RbAg2FeV2O8", "space_group": "P-3", "property": "band gap and magnetic moments under pressure", "method": {"name": "r²SCAN+U (U = 2.5 eV on Fe and 1 eV on V), from cells of slightly less and more volume with the shape and atoms relaxed, at 0 K", "program": "dft", "known_error": "In our tests of r²SCAN on nine mostly stiff crystals without moments, the gap's dE/d ln V was on average 1.0 eV from the measured one and its dE/dP 7 meV per GPa, though a soft crystal's error per GPa can be many times that, and those tests say nothing of a magnet's slopes."}, "notes": ["The remaining notes are on the crystal's structure and ground state.", "In our tests on oxides, the gap in r²SCAN with a U missed measured ones by 0.5 eV on average, and was about as often too wide as too narrow.", "r²SCAN+U can choose the wrong magnetic order, or give one to a crystal that really has none."], "caution": "Some of these results are doubtful; see the notes after them.", "structure": {"cell": {"a": 5.465, "c": 7.428}, "sites": [["Rb", "1a", 0, 0, 0], ["Ag", "2d", "1/3", "2/3", 0.2673], ["Fe", "1b", 0, 0, 0.5], ["V", "2d", "1/3", "2/3", 0.7304], ["O", "2d", "1/3", "2/3", 0.9534], ["O", "6g", 0.0787, 0.332, 0.6572]], "relaxed_in": "r²SCAN+U (U = 2.5 eV on Fe and 1 eV on V)", "starting_structure": "a calculated one from the Materials Project"}, "values": {"gap_slope_with_pressure_meV_per_GPa": -6.3, "gap_slope_with_log_volume_eV": 0.59, "least_direct_gap_slope_with_log_volume_eV": 0.67, "log_moment_slope_with_log_volume": 0.05, "hydrostatic_bulk_modulus_GPa": 92.8}, "ground_state": {"method": "r²SCAN+U", "program": "dft", "energy_above_hull_meV_per_atom": 0, "band_gap_eV": 2.16, "magnetic_order": "antiferromagnetic"}, "notes_on_the_results": {"notes": ["With 2% less and more volume (steps of 0.02 in ln V), and the shape and atoms relaxed, in the same magnetic order, the pressure changes by +1.94 and −1.78 GPa, which is a bulk modulus of 92.8 GPa. Each 1% of volume changes a by 0.21% and c by 0.58%.", "The r²SCAN+U gap changes by −12 meV when squeezed and by +11 meV when stretched, so dE/d ln V is 0.59 eV and dE/dP is −6.3 meV per GPa.", "The least direct gap changes by −14 meV when squeezed and by +13 meV when stretched, so its dE/d ln V is 0.67 eV and its dE/dP is −7.2 meV per GPa.", "The integral of the spin density's size, which is 0.35 μB per atom, changes by −0.10% when squeezed and by +0.10% when stretched, so d ln m/d ln V is 0.05.", "A slope of under 1 eV in the volume is within the method's error, so even its sign is unsure."]}, "run_times": {"this_property": ["r²SCAN+U relaxation in a fixed cell, 9 runs (28 atoms, 96 k-points, spin-polarised): from 54 s (3 steps) to 97 s (6 steps) on 16 vCPUs (AMD EPYC), summing to 12 min.", "r²SCAN+U single point with band energies, 3 runs (28 atoms, 96 k-points, spin-polarised): from 37 s (bands at 37 k-points) to 52 s (bands at 75 k-points) on 16 vCPUs (AMD EPYC), summing to 2.3 min.", "Together these used 3.7 vCPU-hours."]}}